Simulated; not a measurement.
{"formula": "RbAgThS3", "space_group": "Cmcm", "property": "refractive index and optical absorption", "method": {"name": "r²SCAN+rVV10 by independent particles, moved to HSE06's gap, without excitons, local fields, phonons or spin–orbit coupling", "program": "dft", "known_error": "In our tests on 54 crystals with direct gaps over 1.2 eV, it missed the refractive index measured below the gap by 3% on average, while Abbe numbers were about a quarter too high, and absorption near the edge was often only half the measured."}, "notes": ["The onsets share the error of HSE06's gap. In our tests on 80 compounds of Cu or Ag, HSE06 missed the measured gap by 0.35 eV on average, and was usually too narrow.", "Coordinates of k are in the reciprocal axes of the conventional cell.", "The remaining notes are on the crystal's structure and ground state.", "r²SCAN+rVV10 puts Cu's and Ag's filled d levels too high, so such a compound's gap is typically 0.6 to 1.1 eV too narrow, and can close."], "values": {"refractive_index_at_long_wavelengths": 2.3, "electronic_permittivity": 5.28, "refractive_index_at_589_nm": 2.42, "refractive_index_at_589_nm_by_polarisation": {"along a": 2.49, "along b": 2.27, "along c": 2.49}, "birefringence_at_long_wavelengths": 0.184, "birefringence_at_589_nm": 0.225, "abbe_number": 14, "onset_of_direct_absorption_at_1_per_μm_eV": 3.62, "onset_above_band_gap_eV": 0.24, "onset_of_direct_absorption_at_10_per_μm_eV": 3.94, "direct_absorption_at_589_nm_per_μm": 0, "efficiency_of_an_ideal_solar_cell_0.5_μm_thick_by_direct_absorption_percent": 0.9}, "structure": {"cell": {"a": 4.197, "b": 14.301, "c": 10.709}, "sites": [["Rb", "4c", 0, 0.2583, 0.25], ["Ag", "4c", 0, 0.5424, 0.25], ["Th", "4a", 0, 0, 0], ["S", "4c", 0, 0.9378, 0.25], ["S", "8f", 0, 0.3737, 0.5452]], "relaxed_in": "r²SCAN+rVV10", "starting_structure": "a calculated one from the Open Quantum Materials Database"}, "ground_state": {"method": "r²SCAN+rVV10", "program": "dft", "energy_above_hull_meV_per_atom": 0, "magnetic_order": "none"}, "notes_on_the_results": {"notes": ["Every transition is moved up by 0.55 eV, which makes the least direct gap 3.41 eV, as in HSE06. The band gap in HSE06 is 3.38 eV, and without phonons nothing is absorbed between the two.", "The transition across r²SCAN+rVV10's least direct gap, at the zone-boundary point k = (0, 1, 0), is weak: its Kane energy 2|p|²/m is 0.10 eV, as a mean over polarisations (0.29 along a, 0.00 along b and 0.00 along c). That is summed over the 2 transitions within about 0.03 eV of the lowest. The first transition at that point whose mean Kane energy is 1 eV or more lies 0.74 eV higher.", "Some polarisation reaches 1 per μm at 3.50 eV, and at 3.75 eV all of them do, a spread of 0.25 eV. By axis, it is first reached at 3.50 eV along a, 3.75 eV along b and 3.72 eV along c.", "Up to 10 eV, the mean ε₂, smoothed by 0.1 eV, has peaks of 9.2 at 4.7 eV and 5.9 at 8.4 eV."]}, "run_times": {"this_property": ["HSE06 single point with band energies (12 atoms, 48 k-points, bands at 1 k-point): 42 s on 16 vCPUs (Intel Xeon).", "r²SCAN+rVV10 single point with independent-particle optics (12 atoms, 81 k-points, 140 bands, k·p interpolation between the k-points): 1.9 min on 4 vCPUs (Intel Xeon).", "r²SCAN+rVV10 single point with independent-particle optics (12 atoms, 81 k-points, 1 k-point for the optics, 50 empty bands): 46 s on 4 vCPUs (Intel Xeon).", "Together these used 22 vCPU-minutes."]}}